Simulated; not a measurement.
{"material": "amorphous HfAl₂O₅", "defect": "Zn in place of Al", "method": "These results are calculated by density functional theory, in the hybrid HSE06 unless a key names another functional. The film is modelled by 6 periodic cells, with no surface, which were chosen from 8 for a low energy and a wide gap. First the learned potential PET-MAD-S 1.6 quenched them from the melt at about 70 K/ps, with springs to keep hot anions from pairing. r²SCAN then aged each by keeping whichever of over 100 local disturbances lowered it, and r²SCAN+rVV10 relaxed it to zero stress. Plain r²SCAN then relaxed its atoms once more. Each site is a random Al atom of a cell. The film only relaxes about the defect, and isn't melted or annealed with it, so an impurity that was there during growth may be bonded otherwise. Our plane-wave PAW DFT code relaxed each charge at fixed volume and spin, first in r²SCAN (500 eV) from distorted starts and from the neighbouring charges' structures, and then in HSE06 (450 eV) from the best of those, at the k-point (¼, ¼, ¼), with Γ too for the band edges. Spin–orbit coupling and zero-point motion are left out. Charged cells have Kumagai and Oba's correction, and vertical levels that of Gake et al., both in our own code, with the film's dielectric constants from perturbation theory in r²SCAN, at Γ in one to three of its cells.", "known_error": "In our tests, mostly on vacancies, H and main-group guests in oxides and nitrides, a site's thermodynamic level in HSE06 moved by 0.05 eV in VASP at the same structures (root mean square), by 0.2 in a cell four times as large, and by 0.2 with 60% more starts, which moved a mean of six sites by 0.1. Most hardly moved, and a few by 1 eV or more. Those starts moved HSE06's vertical levels by 0.4 eV, and formation energies in both HSE06 and r²SCAN by 0.2, apart from two sites in Si₃N₄. Where we compared them, HSE06's gaps of such cells lay from about 1.5 eV under measured ones (SiO₂ and AlN) to about 1 over (Nb₂O₅), so whether a level near an edge is in a real film's gap isn't settled.", "check_against_measurements": "In HSE06, eleven vertical levels in amorphous oxides were 0.9 eV from measured absorption, photoemission and detrapping energies (root mean square), which misses our bar of 0.6, though an absorption also has the attraction that these leave out. The error in a change was 1.2 eV, against 2.1 for predicting none. HSE06's thermodynamic levels in two silicate glasses failed against redox potentials in melts: under 80% of pairs were in order, and changes were worse than predicting none. A melt compensates each charge and these cells don't, and the errors follow the defect's charge, by about 1 eV for each unit.", "definitions": "A level is the Fermi level at which two relaxed charges are equal in energy, whatever barrier lies between them. A vertical level keeps the atoms of its first charge, and has no attraction between electron and hole. Each method's edges are its own highest filled and lowest empty levels of the same cell with nothing added. They can be tail states, and they and the film's own traps can lie on the miscoordinated atoms that a fast quench leaves. U is the level at which a charge gains an electron less that at which it loses one. It is given only at sites where every carrier is on or beside the defect, and the spin on the Zn changes in both steps with no bond between anions made or broken, so its mean needn't be the difference of the mean levels. A carrier counts as spread if under about half of it lies in a sphere of 15 atoms' volume. So small a cell can't hold a shallow, hydrogen-like state. A state with no unpaired electron is spin-restricted. Each method has its own state of each charge, which is the lowest that it found, except that one with a spread carrier has to be 0.7 eV lower to count, and one with a carrier trapped elsewhere 0.5 eV. Charges that weren't tried can be lower, as the film itself can trap further carriers. A bond is any contact within 0.45 Å of the covalent radii's sum that no third atom bridges at over 80°. Formation energies have the Fermi level at the method's own valence edge, and exchange atoms with hcp Zn and fcc Al. They leave out what the glass itself gained, where undoing the defect shows a gain. If the Zn held all the change, its formal valence would be the charge plus 3. An atom's spin or share is that in its Voronoi cell.", "charges_tried": ["0", "−1"], "site": "4 of 6", "place_angstrom": [4.24, 2.04, 6.36], "bonds_of_the_Al_that_was_there_in_r2scan": "O at 1.81, O at 1.81, O at 1.82, O at 1.86, O at 1.95 Å", "the_host_cells_atoms_by_number_of_bonds_in_r2scan": {"Al": {"4": 11, "5": 14, "6": 3}, "Hf": {"5": 1, "6": 5, "7": 7, "8": 1}, "O": {"3": 56, "4": 14}}, "structure_before_relaxing_made_from_the_r2scan_host": {"lattice_angstrom": [[10.934, -0.14, -0.253], [-0.141, 10.723, 0.307], [-0.256, 0.307, 10.741]], "positions_angstrom": {"Al1": [0.9, 2.64, 5.91], "Al2": [6.84, 1.38, 4.79], "Al3": [3.0, 7.56, 7.32], "Al4": [10.13, 5.94, 3.9], "Al5": [8.46, 6.09, 8.1], "Al6": [3.9, 10.09, 0.85], "Al7": [1.89, 6.0, 2.63], "Al8": [7.35, 5.9, 5.12], "Al9": [3.39, 3.3, 1.44], "Al10": [8.33, 7.01, 1.86], "Al11": [2.04, 9.38, 3.43], "Al12": [5.08, 3.22, 9.23], "Al13": [4.95, 5.26, 10.71], "Al14": [5.94, 6.22, 2.27], "Al15": [8.97, 0.22, 1.01], "Al16": [9.82, 8.04, 5.86], "Al17": [10.55, 1.04, 7.69], "Al18": [1.89, 9.73, 9.58], "Al19": [10.2, 8.96, 8.16], "Al20": [4.28, 7.53, 0.59], "Al21": [4.8, 0.83, 2.6], "Al22": [3.01, 4.69, 5.43], "Al23": [5.06, 3.91, 3.64], "Al24": [5.84, 6.25, 7.98], "Al25": [6.7, 0.94, -0.03], "Al26": [0.56, 5.75, 6.93], "Al27": [8.37, 3.32, 3.87], "Hf28": [4.0, 7.22, 4.4], "Hf29": [5.2, 9.39, 6.72], "Hf30": [0.33, 3.38, 2.32], "Hf31": [2.12, 2.41, 9.11], "Hf32": [7.44, 0.82, 7.65], "Hf33": [1.56, 6.05, 10.22], "Hf34": [10.25, 0.5, 3.95], "Hf35": [8.27, 3.82, 0.59], "Hf36": [10.69, 8.16, 0.79], "Hf37": [6.69, 8.68, 10.14], "Hf38": [0.94, 0.61, 0.81], "Hf39": [10.09, 3.58, 8.93], "Hf40": [7.44, 9.19, 4.22], "Hf41": [1.86, 10.45, 6.56], "O42": [3.47, 10.21, 2.67], "O43": [1.66, 6.58, 8.1], "O44": [9.22, 10.41, 8.23], "O45": [0.13, 1.85, 9.86], "O46": [1.21, 11.11, 8.51], "O47": [4.93, 4.64, 1.82], "O48": [6.63, 3.05, 3.89], "O49": [6.11, 0.31, 3.58], "O50": [8.25, 7.4, 5.01], "O51": [1.39, 4.44, 6.02], "O52": [7.1, 5.65, 6.84], "O53": [1.16, 10.37, 4.58], "O54": [1.91, 2.19, 1.54], "O55": [6.97, 10.4, 6.09], "O56": [7.01, 7.81, 2.64], "O57": [2.44, 1.8, 5.98], "O58": [3.19, 5.27, 3.77], "O59": [5.22, 0.73, 0.87], "O60": [6.11, 3.84, 10.69], "O61": [9.22, 3.45, 2.39], "O62": [10.06, 10.07, 0.39], "O63": [6.19, 1.78, 9.06], "O64": [8.75, 7.68, 0.3], "O65": [9.27, 7.61, 7.56], "O66": [0.29, 8.8, 9.83], "O67": [1.02, 6.71, 1.07], "O68": [3.43, 6.35, 10.47], "O69": [-0.01, 1.0, 6.14], "O70": [8.74, 4.92, 4.53], "O71": [2.76, 9.15, 8.17], "O72": [6.19, 1.91, 6.39], "O73": [0.29, 9.06, 6.97], "O74": [4.41, 7.23, 2.35], "O75": [7.53, 10.19, 0.2], "O76": [0.53, 2.8, 7.7], "O77": [6.3, 9.81, 8.47], "O78": [2.5, 0.6, 10.35], "O79": [4.18, 0.24, 6.24], "O80": [8.42, 4.79, 9.39], "O81": [3.49, 6.19, 6.14], "O82": [5.21, 9.02, 0.2], "O83": [3.61, 3.36, 10.44], "O84": [7.11, 7.07, 8.9], "O85": [5.04, 4.98, 8.83], "O86": [10.49, 1.15, 1.88], "O87": [10.36, 3.62, 0.23], "O88": [-0.1, 6.77, 5.61], "O89": [3.15, 8.67, 5.77], "O90": [0.32, 2.59, 4.22], "O91": [8.98, 2.14, 7.96], "O92": [8.61, 1.71, 4.59], "O93": [10.08, 5.15, 7.61], "O94": [7.62, 5.42, 1.79], "O95": [0.99, 9.52, 2.05], "O96": [8.11, 1.76, 0.65], "O97": [5.64, 8.34, 5.02], "O98": [4.2, 2.47, 2.83], "O99": [4.32, 3.54, 5.32], "O100": [2.15, 4.62, 1.44], "O101": [9.31, 9.54, 5.07], "O102": [4.77, 7.62, 7.74], "O103": [9.88, 7.18, 2.62], "O104": [5.92, 6.62, 0.36], "O105": [5.86, 5.68, 4.08], "O106": [2.15, 7.62, 3.52], "O107": [1.23, 4.25, 9.55], "O108": [3.85, 2.57, 8.04], "O109": [8.52, 10.3, 2.91], "O110": [0.46, 5.19, 3.32], "O111": [2.63, 8.92, 11.02], "Zn112": [4.24, 2.04, 6.36]}}, "gap_in_hse06_ev": 5.54, "gap_in_r2scan_ev": 4.41, "levels": [{"charges": "0/−1", "above_valence_edge_in_hse06_ev": 1.03, "below_conduction_edge_in_hse06_ev": 4.51, "above_valence_edge_in_r2scan_ev": 0.52, "notes_on_hse06": ["Here the spin changes on the atoms beside the Zn, and hardly on the Zn itself."]}], "vertical_levels": [{"from_charge": "0", "to_charge": "−1", "above_valence_edge_in_hse06_ev": 2.92, "below_conduction_edge_in_hse06_ev": 2.62}], "states_in_hse06": [{"charge": "0", "unpaired_electrons": 1, "carriers": "on or beside the defect", "lowest_of_the_charges_tried_at_fermi_levels": "below 1.03 eV", "formation_energy_in_r2scan_ev": 6.26, "bonds_of_the_added_Zn": "O at 1.91, O at 1.93, O at 1.94, O at 2.00 Å", "atoms_with_most_spin": [{"atom": "O57", "spin": 0.63, "from_the_added_atom_angstrom": 2.4, "bonds": "Al at 1.77, Hf at 2.09 Å"}, {"atom": "O69", "spin": 0.29, "from_the_added_atom_angstrom": 4.6, "bonds": "Al at 1.90, Al at 1.91, Hf at 2.14, Hf at 2.44 Å"}], "other_minima": [{"uncorrected_energy_over_this_in_hse06_ev": 0.83, "unpaired_electrons": 1}], "unpaired_electrons_tried_in_either_method": [1], "starts": {"HSE06": 3, "r²SCAN": 10}, "largest_force_ev_per_angstrom": 0.03, "relaxed_positions_of_atoms_that_moved_over_0.15_angstrom": {"O57": [2.19, 1.65, 5.91], "O72": [6.51, 1.95, 6.39], "Zn112": [4.5, 2.07, 6.39]}}, {"charge": "−1", "unpaired_electrons": 0, "lowest_of_the_charges_tried_at_fermi_levels": "above 1.03 eV", "formation_energy_in_r2scan_ev": 6.77, "correction_included_in_hse06_ev": 0.09, "bonds_of_the_added_Zn": "O at 1.93, O at 1.97, O at 1.97, O at 2.04, O at 2.17 Å", "unpaired_electrons_tried_in_either_method": [0], "starts": {"HSE06": 1, "r²SCAN": 7}, "largest_force_ev_per_angstrom": 0.018, "relaxed_positions_of_atoms_that_moved_over_0.15_angstrom": {"Al17": [10.39, 1.0, 7.64], "Hf31": [2.01, 2.25, 8.66], "Hf33": [1.61, 5.85, 10.24], "O46": [1.01, 10.98, 8.5], "O57": [2.27, 1.81, 6.51], "O58": [3.07, 5.38, 3.78], "O72": [6.45, 1.93, 6.38], "O76": [0.24, 2.79, 7.59], "O79": [4.1, 0.18, 6.07], "O83": [3.73, 3.67, 10.59], "O91": [8.9, 2.09, 8.07], "O107": [1.27, 4.12, 9.38], "O108": [3.89, 2.63, 8.22], "Zn112": [4.42, 2.1, 6.41]}}]}